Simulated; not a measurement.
{"material": "amorphous In₄₆Ga₂₄Zn₂₀Sn₁₀ oxide", "nominal_atomic_percent": {"Ga": 9.8, "In": 18.78, "O": 59.18, "Sn": 4.08, "Zn": 8.16}, "how_its_cells_were_made": "The learned potential PET-MAD-S 1.6 cooled 6 melts of about 98 atoms (starting temperature 3200 to 3700 K) at 72 to 220 K/ps, with its pressure corrected to DFT's, to 45% of their starting temperature, and then to 300 K in a few ps. VASP, in r²SCAN+rVV10 without spin, then relaxed each glass's atoms and volume at 0 K. Springs kept the hot anions from pairing. So fast a quench leaves more disorder than a real glass has, and the composition may really crystallise or unmix.", "cells": 6, "density": {"method": "The volume that VASP's r²SCAN+rVV10 gave after the learned potential's quench.", "known_error": "It was 4% from the measured density (root mean square) in 45 oxide glasses and dense films.", "g_per_cm3": 6.24}, "thermal_conductivity": {"method": "Calculated by the harmonic theory of Allen and Feldman, in r²SCAN+rVV10 without spin, by our plane-wave PAW DFT code. That relaxed each cell's atoms again at its volume, to 0.003 eV/Å, and found its force constants by perturbation theory, at 500 eV and Γ. They were interpolated to 4×4×4 wavevectors, with the long-ranged forces of the Born charges. A mode's diffusivity sums its couplings to the others by the heat flux, and we gave that sum's delta function a Gaussian's standard deviation of 1 meV, which is four spacings of the lower half of the modes. The modes have Bose–Einstein statistics, and the structure is frozen at every temperature. Anharmonicity, the long free paths of sound waves, any electrons' heat and a film's interfaces are left out.", "known_error": "It usually reads low, and it failed its check on films. For about 55 bulk oxide glasses at room temperature, it gave a median 0.8 of the measured value, and 0.65 to 1.1 for eight in ten. About a quarter of those were measured as diffusivities, which we multiplied by our own heat capacities. For 19 oxide and nitride films the median was 0.8 too, but that range was 0.5 to 1.6, and it predicted the changes between one laboratory's films no better than assuming none. In–Zn and In–Ga–Zn oxides read 0.45 to 0.75, and no oxide of Hf or Zr could be checked. Other temperatures are nearly unchecked, and the cold values can be much lower still, as Si₃N₄'s was at 100 K.", "numerical_tests": "In tests on three to fourteen oxide cells each, other k-points, a higher cutoff or HSE06 moved the value at 300 K by under 2%. Twice the atoms moved Al₂O₃'s by 2%, and SiO₂'s by −1 ± 8%. VASP's force constants, with our own sum, agreed within 3% in two cells.", "at_300_k_w_per_m_k": 0.776, "its_standard_error_over_the_cells": 0.009, "by_cell_at_300_k_w_per_m_k": {"1": 0.775, "2": 0.785, "3": 0.809, "4": 0.748, "5": 0.785, "6": 0.751}, "thermal_diffusivity_at_300_k_mm2_per_s": 0.307, "by_temperature_w_per_m_k": {"100 K": 0.446, "150 K": 0.58, "200 K": 0.671, "250 K": 0.733, "300 K": 0.776, "400 K": 0.827, "500 K": 0.855, "600 K": 0.872}}, "minimum_thermal_conductivity": {"method": "Cahill and Pohl's formula, for comparison, with the speeds of sound from Voigt's averages of VASP's r²SCAN+rVV10 elastic constants. For those a learned potential proposed how the ions follow a strain.", "known_error": "For about 75 oxides and nitrides, the value at 300 K was a median 1.0 times the measured one, and 0.7 to 1.6 for eight in ten. Such cells' Young's moduli average about a fifth under the measured ones, so the speeds are probably a tenth low.", "longitudinal_and_transverse_speeds_km_per_s": [5.01, 2.53], "at_300_k_w_per_m_k": 0.92, "at_high_temperature_w_per_m_k": 1.0}, "thermodynamics": {"method": "Our harmonic sums over the same r²SCAN+rVV10 modes of our DFT code, at constant volume.", "known_error": "They weren't checked against measurements. They leave out anharmonicity, expansion, the glass transition and the configurational entropy.", "heat_capacity_j_per_g_k": {"100 K": 0.183, "150 K": 0.264, "200 K": 0.326, "250 K": 0.372, "300 K": 0.405, "400 K": 0.447, "500 K": 0.47, "600 K": 0.484}, "vibrational_entropy_at_300_k_j_per_k_and_mole_of_atoms": 21.7, "zero_point_energy_mev_per_atom": 63.2}, "vibrations": {"method": "Our sums over the same harmonic r²SCAN+rVV10 modes and Allen–Feldman diffusivities of our DFT code, with the cells pooled. A participation ratio is 1 where all atoms share a mode's energy equally.", "known_error": "They weren't checked against measurements. In four cells of various glasses, VASP's wavenumbers agreed within about 5 cm⁻¹ (root mean square). So small a cell describes the lowest band poorly, and overstates a localised mode's participation ratio.", "columns": ["per cent of the modes", "their mean diffusivity in mm²/s", "per cent of the conductivity at 300 K", "their mean participation ratio at Γ", "per cent of the infrared intensity at Γ, by the Born charges of every cell"], "by_wavenumber_per_cm": {"0 to 50": [1.9, 0.864, 6.7, 0.2, 0.3], "50 to 100": [9.1, 0.473, 17.8, 0.29, 1.2], "100 to 150": [12.2, 0.397, 19.6, 0.33, 2.5], "150 to 200": [10.1, 0.359, 14.3, 0.38, 4.2], "200 to 250": [8.8, 0.294, 9.8, 0.39, 6.2], "250 to 300": [7.5, 0.216, 5.8, 0.36, 7.0], "300 to 350": [6.4, 0.198, 4.4, 0.32, 9.4], "350 to 400": [6.1, 0.212, 4.1, 0.25, 11.1], "400 to 450": [5.8, 0.231, 4.0, 0.24, 14.2], "450 to 500": [6.3, 0.233, 4.0, 0.25, 14.5], "500 to 550": [6.1, 0.216, 3.3, 0.23, 9.6], "550 to 600": [5.5, 0.193, 2.4, 0.21, 6.3], "600 to 650": [5.2, 0.176, 1.9, 0.17, 5.7], "650 to 700": [4.4, 0.144, 1.2, 0.13, 4.4], "700 to 750": [3.4, 0.088, 0.5, 0.08, 2.5], "750 to 800": [1.3, 0.028, 0.1, 0.04, 0.9], "800 to 850": [0.2, 0.008, 0.0, 0.02, 0.2]}}, "dielectric_response": {"method": "Perturbation theory in r²SCAN+rVV10 by our DFT code, on a shifted 2×2×2 mesh, with the ions' part from the harmonic modes at Γ. One soft mode can dominate that part in a cell, so these are medians over every cell.", "known_error": "These weren't themselves checked against measurements. In 356 oxide cells both constants were a median 2% above those of a method in VASP, whose static constant erred by about 25% against measured oxides. That one was 1.6 to 1.8 times too high for five of nine films with much La or Zr, and only 0.4 to 0.6 of the four highest measured constants, those of Nb₂O₅, SrTa₂O₆, LaLuO₃ and a bismuth borate.", "electronic_dielectric_constant": 4.19, "static_dielectric_constant": 14.9, "mean_born_charges_e": {"Ga": 2.94, "In": 3.24, "O": -2.08, "Sn": 3.95, "Zn": 2.14}}, "notes_on_the_results": {"remarks": ["2 of the 6 melts showed Bragg peaks at first, and ended amorphous only when cooled again, faster."]}, "run_times": ["r²SCAN+rVV10 relaxation, perturbation theory with a field and Allen–Feldman sums in our DFT code, 6 runs (98 atoms): 601 to 805 s each on 16 vCPUs (AMD EPYC)."]}